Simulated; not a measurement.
{"formula": "Cs3PdH7", "space_group": "P4/mbm", "property": "band gap", "method": {"name": "HSE06, without phonons or spin–orbit coupling, but for the values that name the coupling", "program": "dft", "known_error": "In our tests on nine compounds of Pd, Pt or Ir without moments, none an oxide, fluoride or chloride, HSE06 missed the measured gap by 0.3 eV on average, either way."}, "values": {"band_gap_eV": 2.99, "gap_type": "indirect", "valence_top_at": "Z", "conduction_bottom_at": "Γ", "least_direct_gap_eV": 3.15, "least_direct_gap_at": "Z", "band_gap_with_spin_orbit_eV": 2.99}, "structure": {"cell": {"a": 8.391, "c": 6.241}, "sites": [["Cs", "2a", 0, 0, 0], ["Cs", "4h", 0.1913, 0.6913, 0.5], ["Pd", "2d", 0, 0.5, 0], ["H", "2b", 0, 0, 0.5], ["H", "4g", 0.1372, 0.6372, 0], ["H", "8k", 0.4022, 0.9022, 0.1837]], "relaxed_in": "r²SCAN", "starting_structure": "a guess, made by putting other elements into another crystal's structure, and relaxing or resizing it with learned potentials"}, "ground_state": {"method": "r²SCAN", "program": "dft", "energy_above_hull_meV_per_atom": 3, "band_gap_eV": 2.3, "magnetic_order": "none"}, "notes_on_the_results": {"notes": ["Spin–orbit coupling doesn't change the gap in r²SCAN on this structure, and so is taken not to change HSE06's."]}, "run_times": {"this_property": ["HSE06 single point with band energies (22 atoms, 36 k-points, bands at 2 k-points): 33 s on 16 vCPUs (Intel Xeon).", "r²SCAN+SOC single point with band energies (22 atoms, 24 k-points, with a search for the band edges over many further k-points): 11 s on 16 vCPUs (Intel Xeon).", "Together these used 12 vCPU-minutes.", "Of these, the runs added for a study of the band edges with spin–orbit coupling (methods run: r²SCAN+SOC) used 2.9 vCPU-minutes.", "A calculation may also rest on runs that weren't added for it."]}}